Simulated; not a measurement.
{"molecule": "Sn(OtBu)3", "what": "The cross section and rate for the ionisation of tris(tert-butoxo)tin by electrons, with its polarisability, in the gas", "formula": "C12H27O3Sn", "ligands": {"OtBu": "tert-butoxo"}, "about": "Each species is calculated as one molecule in vacuum, in its lowest form found. Molecules are chosen to fill series, and some have never been made.", "series": ["The ions of M(OtBu)3, in the gas", "The ions of SnX3, in the gas", "The ions of SnCl₃₋ₙ(OtBu)ₙ, in the gas", "The ions of Sn(OtBu)ₙ, in the gas"], "method": {"structure": "The lowest form found of the neutral, a doublet, from starts that the learned potential OrbMol-v2 proposed. It was relaxed in ωB97X-D3(BJ), in PySCF.", "cross_section": "The binary-encounter-Bethe (BEB) model of Kim and Rudd (Phys. Rev. A 50, 3954), a formula with no fitted constant, on the binding and kinetic energies of Hartree–Fock orbitals from PySCF 2.15.1. Those are in def2-TZVP. The level with the largest share (94%) of the orbital that ωB97X-D3(BJ)'s ion lacks is moved to ωB97M-V's vertical ionisation energy, as is any that lies above that, and the others keep Hartree–Fock's energies, which are often too deep. The rates depend strongly on those levels, so they're rougher than the peak. It's the total over all the ions that a collision gives, but leaves out excitation followed by autoionisation. Orbitals of like energies are listed together. Atoms beyond Ne have that basis uncontracted, and SBKJC core potentials, after Huo and Kim (Chem. Phys. Lett. 319, 576). Ionisation from those cores is left out.", "on_G₀W₀'s_levels": "The same sum, on ωB97X-D3(BJ)'s orbitals in that basis, with their binding energies from PySCF's G₀W₀ (density-fitted, by analytic continuation), and with no level moved. Each estimates a band of the photoelectron spectrum, without spin–orbit coupling, though beyond about 20 eV a real band often breaks up into satellites. Levels that DFT puts deeper than 40 eV only keep DFT's energies, and are marked so. A level's make-up is Löwdin's, in the free atoms' orbitals. Each spin has levels of its own, which only roughly stand for the ion's multiplets.", "dipole_and_polarisability": "ωB97M-V without its VV10 term, in PySCF, with all electrons in x2c-TZVPPall and diffuse functions. The polarisability is the electronic part alone, from the dipole in small static fields."}, "checks_against_measurements": ["On 13 measured peak cross sections of main-group molecules (etchants, CO2 and halides of Si, Ga, Ge and Sn), BEB on Hartree–Fock's levels is off by a mean of 1.54 Å² (20.6%), and it misses the limits that were set beforehand (20% in values, 50% in their differences, and 85% of those with the right sign). Its mean signed error is -9.8%, and its largest is 3.71 Å². Its differences between related molecules are 38% off, and 10 of the 11 that are clearly not zero have the right sign. On those 13, BEB on G₀W₀'s levels is off by 22.7%, and misses the limits too. On 7 more (alcohols, oxides of nitrogen and C2H2), which are too few to judge, the two are off by 12.5% and 20.6%, or 16.1% and 19.5% with a rough value for SiMe4.", "The rates, and the cross sections away from the peak, aren't checked.", "On 240 measured photoelectron bands up to 20 eV, of 50 small closed-shell molecules with no metal (matched in order), G₀W₀ is off by a mean of 0.24 eV (1.6%) and at most 1.0 eV, which passes the limit of 3% that was set beforehand. On 58 measured first bands of closed shells, many with heavy atoms, G₀W₀ is off by a mean of 0.15 eV (1.3%) and at most 0.5 eV, which passes the limit of 3% that was set beforehand. Radicals' aren't checked.", "On 16 measured polarisabilities (of hydrides, halides, three metallocenes and OsO4), ωB97M-V is off by a mean of 0.31 Å³ (3.6%), which passes the limit of 6% that was set beforehand, as do its trends. It had no case like this one, so this counts as unchecked."], "vertical_ionisation_energy_eV": {"ωB97M-V": 7.91, "PBE0-D3(BJ)": 7.65, "r²SCAN-D4": 7.45, "B2GP-PLYP-D3(BJ)": 7.62}, "Hartree–Fock_orbitals_[binding_eV,kinetic_eV,electrons]": [[9.5, 35.6, 1, "moved to the ionisation energy"], [11.3, 51.7, 6], [11.6, 46.9, 1], [11.9, 46.2, 4], [12.4, 37.2, 1], [13.3, 36.8, 8], [13.7, 36.9, 6], [13.9, 30.2, 4], [13.9, 32.8, 2], [14.0, 36.6, 2], [14.4, 31.4, 2], [14.9, 29.3, 8], [15.2, 29.4, 3], [15.6, 27.0, 1], [16.6, 30.8, 10], [17.0, 32.1, 4], [17.2, 33.2, 2], [17.7, 33.7, 1], [18.1, 35.0, 1], [20.2, 41.9, 4], [20.9, 38.5, 2], [25.3, 34.8, 12], [28.5, 41.3, 6], [35.5, 66.7, 5], [36.1, 66.0, 1], [305.5, 435.9, 24], [558.6, 794.5, 6]], "BEB_cross_section_Å²": {"8 eV": 0.00875, "10 eV": 0.229, "12 eV": 0.614, "15 eV": 3.11, "20 eV": 11.3, "30 eV": 24.1, "50 eV": 35.5, "70 eV": 38.3, "100 eV": 37.9, "200 eV": 30.5, "500 eV": 18.1, "1000 eV": 11.0}, "its_peak": {"eV": 79, "Å²": 38.5}, "BEB_rate_coefficient_for_Maxwellian_electrons_m³_per_s": {"kT = 2 eV": {"value": 5.8e-16, "with_the_methods'_highest_and_lowest_ionisation_energies": [5.8e-16, 6.7e-16]}, "kT = 3 eV": {"value": 5.2e-15, "with_the_methods'_highest_and_lowest_ionisation_energies": [5.2e-15, 5.6e-15]}, "kT = 5 eV": {"value": 4e-14, "with_the_methods'_highest_and_lowest_ionisation_energies": [4e-14, 4e-14]}, "kT = 10 eV": {"value": 2.3e-13, "with_the_methods'_highest_and_lowest_ionisation_energies": [2.3e-13, 2.4e-13]}}, "on_G₀W₀'s_levels": {"G₀W₀_levels_[binding_eV,kinetic_eV,electrons,make-up]": [[8.2, 42.0, 1, "41% O 2p, 24% Sn 5s"], [9.7, 57.5, 4, "67% O 2p, 24% C 2p"], [10.0, 54.3, 2, "60% O 2p, 26% C 2p"], [10.4, 51.7, 3, "52% O 2p, 31% C 2p"], [10.5, 48.4, 1, "44% O 2p, 36% C 2p"], [10.8, 47.2, 1, "45% C 2p, 31% O 2p"], [11.2, 40.4, 1, "43% C 2p, 21% O 2p"], [12.3, 36.7, 10, "54% C 2p, 28% H 1s"], [12.6, 38.4, 2, "45% C 2p, 28% H 1s"], [13.0, 30.1, 6, "56% C 2p, 40% H 1s"], [13.0, 38.4, 4, "46% C 2p, 27% H 1s"], [13.5, 31.6, 2, "55% C 2p, 32% H 1s"], [13.9, 29.1, 10, "56% C 2p, 32% H 1s"], [14.4, 28.4, 2, "52% C 2p, 28% H 1s"], [15.2, 30.2, 12, "62% C 2p, 22% H 1s"], [15.7, 33.0, 4, "54% C 2p"], [16.2, 34.3, 2, "45% C 2p"], [18.0, 43.6, 4, "26% C 2p, 23% C 2s"], [18.7, 38.6, 2, "32% O 2p"], [22.3, 35.6, 12, "47% C 2s, 32% H 1s"], [24.6, 43.1, 6, "51% C 2s"], [29.7, 66.1, 5, "60% O 2s"], [30.2, 64.7, 1, "60% O 2s"], [279.6, 435.5, 24, "99% C 1s", "DFT's"], [522.3, 793.8, 6, "100% O 1s", "DFT's"]], "BEB_cross_section_Å²": {"10 eV": 0.213, "12 eV": 1.35, "15 eV": 5.57, "20 eV": 15.7, "30 eV": 30.3, "50 eV": 42.2, "70 eV": 44.8, "100 eV": 43.7, "200 eV": 34.7, "500 eV": 20.4, "1000 eV": 12.3}, "its_peak": {"eV": 74, "Å²": 44.9}, "BEB_rate_coefficient_for_Maxwellian_electrons_m³_per_s": {"kT = 2 eV": 9.4e-16, "kT = 3 eV": 8.1e-15, "kT = 5 eV": 5.5e-14, "kT = 10 eV": 3e-13}, "agreement": "Its first level, at 8.24 eV, is 4% above ωB97M-V's vertical ionisation energy. Its peak is 16% above that on Hartree–Fock's levels, and its rate at kT = 3 eV is 54% above theirs."}, "in_ωB97M-V": {"dipole_moment_D": 0.7, "mean_polarisability_Å³": 30.5}, "atoms_in_ωB97X-D3(BJ)_Å": "Sn 0.000 0.000 0.000; C -2.633 3.348 0.056; C -2.214 1.981 0.600; C -1.536 2.135 1.965; C -3.421 1.042 0.701; O -1.293 1.445 -0.361; H -1.757 4.010 -0.028; H -3.078 3.236 -0.945; H -3.374 3.826 0.717; H -1.257 1.149 2.375; H -0.633 2.759 1.874; H -2.214 2.614 2.690; H -3.884 0.919 -0.291; H -4.178 1.446 1.392; H -3.103 0.054 1.066; C 0.674 0.825 -3.104; C -0.051 -0.520 -2.985; C 0.577 -1.550 -3.926; C -1.545 -0.354 -3.278; O 0.101 -1.057 -1.662; H 1.734 0.711 -2.829; H 0.625 1.208 -4.135; H 0.206 1.578 -2.448; H 1.647 -1.674 -3.696; H 0.476 -1.236 -4.977; H 0.082 -2.525 -3.802; H -1.707 0.008 -4.307; H -2.060 -1.321 -3.165; H -1.993 0.367 -2.578; C 0.719 -3.012 1.088; C -0.729 -2.600 1.375; C -1.128 -3.011 2.794; C -1.678 -3.215 0.343; O -0.863 -1.172 1.331; H 0.848 -4.101 1.193; H 1.003 -2.742 0.057; H 1.403 -2.515 1.795; H -2.153 -2.673 3.010; H -0.450 -2.551 3.529; H -1.088 -4.106 2.913; H -2.711 -2.892 0.543; H -1.398 -2.891 -0.671; H -1.643 -4.316 0.381", "run_times": ["ωB97X-D3(BJ) relaxations of a neutral species, with its vibrations, and its single points in four functionals and with spin–orbit coupling, and its ions at that structure, its Hartree–Fock orbitals and its dipole in small fields, in PySCF (43 atoms): 5,133 s on 32 vCPUs (AMD EPYC).", "ωB97X-D3(BJ) single points of a neutral and its cation, with the neutral's Hartree–Fock orbitals and G0W0 levels, in PySCF (43 atoms): 2,808 s on 32 vCPUs (AMD EPYC)."]}